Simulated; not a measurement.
{"series": "Ge in place of Al at the grain boundaries of CuAl2 (θ phase)", "what_changes": "the boundary", "about": "These values are gathered from the members' own records, and the series may have further members that aren't given here. A pair of members is compared in the methods that have both. The methods disagree on it if two put it in opposite orders, each by more than any stated margin, and it's otherwise too close to tell if one is within that margin. Signs are counted likewise. A percentage is null where the mean size is within the margin. Agreement between methods doesn't show that they're right.", "quantities": [{"quantity": "segregation energy, in eV: the guest's lowest form at the boundary less its lowest in the bulk, so negative where it's bound", "methods_and_checks": ["r²SCAN relaxations, from a learned potential's search, with the other methods as single points on those structures, scaled to their own lattices. They're at 0 K, with one guest in a small periodic cell. A guest is kept to its named sort of site, in the bulk too, though it may prefer another. In our tests on 6 cases in conducting compounds, twice the area moved the lowest segregation energy by 0.03 eV on average (3% of the mean size, and at most 0.05 eV), and the change in the work of separation by 0.02 eV on average (2% of the mean size, and at most 0.03 eV). Harder searches on other potentials found a form over 0.05 eV lower, in the bulk or at the boundary, in 1 of 20 random cases, and on the faces in 1 of 20. The wider cells were of NiAl, RuAl and TiN, the searches were in those, ZrN and TaN, and neither had a silicide or an antisite. Too few measurements could be compared to pass or fail our segregation energies in conducting compounds. Against the only one, a loosely measured free energy in NiAl, r²SCAN bound the guest too strongly, by 438% of the measured size."], "members": [{"member": "(101)[010] symmetric tilt boundary", "r²SCAN": -0.05, "PBEsol": -0.01, "RPBE": -0.01}, {"member": "(112)[1-10] symmetric tilt boundary", "r²SCAN": -0.04, "PBEsol": 0.07, "RPBE": 0.03}, {"member": "Σ5 (310)[001] symmetric tilt boundary", "r²SCAN": -0.17, "PBEsol": -0.17, "RPBE": -0.13}, {"member": "(211) twin boundary", "r²SCAN": -0.02, "PBEsol": 0.0, "RPBE": 0.01}], "agreement": {"margin": 0.05, "all methods": {"on_each_member's_sign": {"agree": 1, "disagree": 0, "too_close_to_tell": 3}, "on_each_pair's_order": {"agree": 3, "disagree": 0, "too_close_to_tell": 3}}, "PBEsol against r²SCAN": {"on_each_member's_sign": {"agree": 1, "disagree": 0, "too_close_to_tell": 3}, "on_each_pair's_order": {"agree": 3, "disagree": 0, "too_close_to_tell": 3}, "mean_difference": 0.0425, "mean_absolute_difference_as_percent_of_the_mean_size": 60.7, "mean_absolute_difference_in_changes_between_members_as_percent_of_their_mean_size": 76.1}, "RPBE against r²SCAN": {"on_each_member's_sign": {"agree": 1, "disagree": 0, "too_close_to_tell": 3}, "on_each_pair's_order": {"agree": 3, "disagree": 0, "too_close_to_tell": 3}, "mean_difference": 0.045, "mean_absolute_difference_as_percent_of_the_mean_size": 64.3, "mean_absolute_difference_in_changes_between_members_as_percent_of_their_mean_size": 26.1}}}, {"quantity": "change in the ideal work of separation, in eV for each guest, when the boundary is parted into two free faces, with the guest in its lowest form on or just under either face", "methods_and_checks": ["r²SCAN relaxations, from a learned potential's search, with the other methods as single points on those structures, scaled to their own lattices. They're at 0 K, with one guest in a small periodic cell. A guest is kept to its named sort of site, in the bulk too, though it may prefer another. In our tests on 6 cases in conducting compounds, twice the area moved the lowest segregation energy by 0.03 eV on average (3% of the mean size, and at most 0.05 eV), and the change in the work of separation by 0.02 eV on average (2% of the mean size, and at most 0.03 eV). Harder searches on other potentials found a form over 0.05 eV lower, in the bulk or at the boundary, in 1 of 20 random cases, and on the faces in 1 of 20. The wider cells were of NiAl, RuAl and TiN, the searches were in those, ZrN and TaN, and neither had a silicide or an antisite. Too few measurements could be compared to pass or fail our changes to cohesion in conducting compounds. r²SCAN had the right sign for 0 of 2 guests that mechanical tests find to strengthen NiAl's boundaries, or for 2 of 2 with the guest left where the cut finds it. No other compound was checked."], "members": [{"member": "(101)[010] symmetric tilt boundary", "r²SCAN": -0.6, "PBEsol": -0.44, "RPBE": -0.55}, {"member": "(112)[1-10] symmetric tilt boundary", "note": "So its faces are metastable, and the value of a guest that disturbs them is unsure by up to about 0.7 eV.", "r²SCAN": -1.1, "PBEsol": -1.01, "RPBE": -1.03}, {"member": "Σ5 (310)[001] symmetric tilt boundary", "r²SCAN": -0.59, "PBEsol": -0.39, "RPBE": -0.53}, {"member": "(211) twin boundary", "r²SCAN": -0.4, "PBEsol": -0.34, "RPBE": -0.4}], "agreement": {"margin": 0.05, "all methods": {"on_each_member's_sign": {"agree": 4, "disagree": 0}, "on_each_pair's_order": {"agree": 4, "disagree": 0, "too_close_to_tell": 2}}, "PBEsol against r²SCAN": {"on_each_member's_sign": {"agree": 4, "disagree": 0}, "on_each_pair's_order": {"agree": 4, "disagree": 0, "too_close_to_tell": 2}, "mean_difference": 0.128, "mean_absolute_difference_as_percent_of_the_mean_size": 19.0, "mean_absolute_difference_in_changes_between_members_as_percent_of_their_mean_size": 23.2}, "RPBE against r²SCAN": {"on_each_member's_sign": {"agree": 4, "disagree": 0}, "on_each_pair's_order": {"agree": 5, "disagree": 0, "too_close_to_tell": 1}, "mean_difference": 0.045, "mean_absolute_difference_as_percent_of_the_mean_size": 6.7, "mean_absolute_difference_in_changes_between_members_as_percent_of_their_mean_size": 10.4}}}]}